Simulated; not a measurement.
{"formula": "MgHg3Se4", "space_group": "P-43m", "property": "point defect", "of": {"defect": "Mg vacancy"}, "method": {"name": "HSE06 supercell at one k-point, with the atoms held where r²SCAN+rVV10 left them after a search in PBEsol, and corrected for its size", "program": "VASP 6.6.1, with our DFT code for the band gap and the permittivities, and pydefect 0.10.1 for the correction"}, "notes": ["Charges from +4 to −2 were calculated, in a supercell of 48 atoms whose images lie 10.5 Å apart. There, at one mean-value k-point, away from Γ, VASP relaxed 38 defect structures with PBEsol, and then, with r²SCAN+rVV10, the best at each charge that the defect held. A relaxation stops, often at its first step in the second functional, once it is predicted to gain under 4 meV more in the first or 8 meV in the second, and that gain is counted. One that runs out of steps may have up to 50 meV left. The size correction (after Kumagai and Oba) uses a static permittivity of 18.2, from our DFT code's perturbation theory with r²SCAN. That functional gives this crystal a direct gap of only 0.33 eV, so the permittivity is a rough one, from a coarse k-mesh that avoids the points of high symmetry.", "The remaining notes are on the crystal's structure and ground state.", "The ground state's two gaps alone don't show whether spin–orbit coupling has inverted the bands."], "caution": "Some of these results are doubtful; see the notes after them.", "values": {"host_band_gap_eV": 0.77, "stable_charges": null, "transition_levels": [{"charges": "+4/+2", "above_valence_band_eV": 0.16, "below_conduction_band_eV": 0.6}, {"charges": "+2/0", "above_valence_band_eV": null, "below_conduction_band_eV": null}, {"charges": "0/-2", "above_valence_band_eV": 0.64, "below_conduction_band_eV": 0.13}]}, "structure": {"cell": {"a": 6.089}, "sites": [["Mg", "1a", 0, 0, 0], ["Hg", "3c", 0, 0.5, 0.5], ["Se", "4e", 0.2437, 0.2437, 0.2437]], "relaxed_in": "r²SCAN+rVV10", "starting_structure": "a calculated one, made by putting other elements into a structure from the Materials Project or the Crystallography Open Database and relaxing it with the learned potential PET-OMat"}, "ground_state": {"method": "r²SCAN+rVV10", "program": "our DFT code", "energy_above_hull_meV_per_atom": 37, "magnetic_order": "none"}, "notes_on_the_results": {"notes": ["VASP then ran HSE06 on seven of the defect's structures and on the perfect cell, with the atoms held. Those are the states that were stable in r²SCAN or might become so, and the hybrid hasn't tested any other charge. The valence-band top is the perfect cell's highest level, moved by r²SCAN's step from its k-point to the true top, and the gap of 0.8 eV is HSE06's by our DFT code. These values leave out spin–orbit coupling, which narrows the ground state's gap by 0.10 eV.", "As the Fermi level rises through the gap, the defect's charge seems to go from +4 to +2, then 0, then −2. (+4/+2) lies 0.16 eV above the valence-band top and 0.60 eV below the conduction-band bottom. It takes more than one electron at once (negative U), and there the charge +3 lies 0.13 eV higher. (+2/0) isn't settled: at a charge of +1, not every starting structure settled in the search for a distortion that traps its electron. Whatever that state's energy, the charges +2 and 0 cross 0.54 eV above the valence-band top and 0.23 eV below the conduction-band bottom. The charge of 0 may not be stable at all, since the state at a charge of +1 may lie lower. (0/−2) lies 0.64 eV above the valence-band top and 0.13 eV below the conduction-band bottom. It takes more than one electron at once (negative U), and there the charge −1 lies 0.41 eV higher.", "Counting from the valence-band top, the study from r²SCAN+rVV10's energies, in the same gap, has (+4/+2) at 0.11 eV; (+2/0) unsettled at 0.40 eV; (0/−2) at 0.46 eV.", "At a charge of −2, its 4 nearest Se (at first 2.57 Å away) move about 0.3 Å inwards. At a charge of 0, its 4 nearest Se (at first 2.57 Å away) move by 0.3 to 0.7 Å inwards, and two Se have formed a bond of 2.40 Å. At a charge of +2, one Se atom nearby moves 2.2 Å, into the empty site, and then has 2 Se at 2.39 Å. At a charge of +4, one Se atom nearby moves 2.6 Å, into the empty site, and then has 3 Se at 2.39 Å.", "At a charge of 0 or above, the vacancy's holes can bond the anions around it in many ways. So further starting structures brought those anions together, or moved one towards the empty site. The most promising new structures, if any, were also relaxed in r²SCAN+rVV10, and count where it finds them clearly lower. A still lower one isn't ruled out. That near the valence-band top, and at so high a charge, (+4/+2) may not lie in the gap at all, given the error of the correction for the cell's size. That near the conduction-band bottom, and at so high a charge, (0/−2) may not lie in the gap at all, given the error of the correction for the cell's size. Not every starting structure settled in the search for a distortion that traps an electron at a charge of +2, so a lower state at a charge of +1 may have been missed.", "These further numbers aren't settled. By HSE06's own states, at +4, +3, +2, +1, 0, −1 and −2, (+2/+1) lies 0.39 eV inside the conduction band. The energy of so spread a hole depends on the cell. At its one k-point, the perfect crystal's highest filled level lies 0.36 eV below the valence-band top, and the hole gains up to 0.10 eV by exchange with itself.", "At a charge of +4 it has in effect become Se on Mg's site beside a vacancy of Se. No barrier to that change was calculated, so a plain vacancy may persist, with other levels. Only the nearest neighbours are listed, so longer bonds may be left out.", "Another form of this crystal is 1 meV per atom lower, so this one may be unstable to a distortion that this supercell can't hold.", "The remaining notes are on the crystal's structure and ground state.", "In r²SCAN+rVV10, a gap as narrow as this crystal's is often half the real one, or less."], "on_the_method": {"known_error": "This sort of defect wasn't checked systematically, but donors' levels deeper than 0.1 eV were 0.3 eV from measured ones on average, and anion vacancies' 0.5 eV."}}, "run_times": {"this_property": ["Our DFT code, r²SCAN single point, 2 runs (8 atoms): 5 s (54 k-points) and 7 s (256 k-points) on 4 vCPUs (AMD EPYC).", "Our DFT code, r²SCAN single point with band energies, 3 runs (8 atoms, 5×5×5 k-mesh): from 6 s (bands at 2 k-points) to 10 s (bands at 36 k-points) on 4 vCPUs (AMD EPYC), summing to 25 s.", "Our DFT code, HSE06 single point with band energies (8 atoms, 5×5×5 k-mesh, bands at 1 k-point): 47 s on 16 vCPUs (AMD EPYC).", "Our DFT code, r²SCAN single point with band energies (8 atoms, 5×5×5 k-mesh, bands at 4 k-points): 7 s on 4 vCPUs (AMD EPYC).", "Our DFT code, r²SCAN DFPT permittivity and Born charges with their ground state (8 atoms, 32 k-points): 3.6 min on 4 vCPUs (AMD EPYC).", "Our DFT code, r²SCAN DFPT Γ-point phonons with their ground state (8 atoms, 32 k-points): 11 min on 4 vCPUs (AMD EPYC).", "pydefect, finite-size charge corrections, 52 runs: 2 to 4 s each on 4 vCPUs (AMD EPYC), summing to 2.3 min.", "Its runs, timed or not, include those on the perfect crystal, and the semilocal search for the defect's structures."]}}